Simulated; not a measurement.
{"formula": "RbMnPuO6", "space_group": "P312", "property": "band gap", "method": {"name": "HSE06, without phonons or spin–orbit coupling", "program": "dft", "known_error": "We have no test on such magnets, and in our tests on four magnetic dioxides of actinides HSE06 missed the measured gap by 0.3 eV on average."}, "notes": ["HSE06's band edges were sought on its k-mesh, at points where the ground state's bands lie at or near their edges, and where its own levels pointed to a narrower gap. So a place that symmetry doesn't fix is usually taken from those bands, and is only rough.", "Excitations within a partly filled d shell can absorb light far below this gap.", "Spin–orbit coupling, which is left out, splits a partly filled f shell, and may change this gap markedly.", "Coordinates of k are in the reciprocal axes of the conventional cell.", "The remaining notes are on the crystal's structure and ground state.", "A partly filled 5f shell has several states in r²SCAN, and a calculation can end in one that is up to 0.1 eV per atom above the lowest, with another gap and another ranking of the magnetic orders.", "r²SCAN puts the filled 5f levels of plutonium too high and the empty ones too low, so the real gap may be much wider than r²SCAN's, as it was by 1.5 to 2 eV in our tests of three dioxides.", "r²SCAN can choose the wrong magnetic order, or give one to a crystal that really has none."], "caution": "The crystal's structure or ground state is in some doubt; see the notes after the results.", "structure": {"cell": {"a": 5.182, "c": 6.363}, "sites": [["Rb", "1a", 0, 0, 0], ["Mn", "1d", "1/3", "2/3", 0.5], ["Pu", "1f", "2/3", "1/3", 0.5], ["O", "6l", 0.0147, 0.3797, 0.6662]], "relaxed_in": "r²SCAN", "starting_structure": "a calculated one from the Alexandria database"}, "values": {"band_gap_eV": 2.63, "gap_type": "direct", "valence_top_at": "near k = (0, 0, 0.38)", "conduction_bottom_at": "near k = (0, 0, 0.38)", "least_direct_gap_eV": 2.63, "band_gap_with_spin_orbit_eV": null}, "ground_state": {"method": "r²SCAN", "program": "dft", "energy_above_hull_meV_per_atom": 102, "band_gap_eV": 1.28, "band_gap_with_spin_orbit_eV": 0.96, "magnetic_order": "ferromagnetic", "kind_of_order_is_decided_in_this_method": false}, "notes_on_the_results": {"notes": ["Both edges belong to the majority spin.", "The conduction bands are as low at Γ, to within 0.01 eV.", "HSE06 with spin–orbit coupling isn't set up here for magnets. The change that the coupling makes in r²SCAN would leave a gap of 2.31 eV, but what it does to this partly filled shell there needn't hold in HSE06.", "The remaining notes are on the crystal's structure and ground state.", "The ground state's moments on plutonium are the spins alone, without the orbital moments that spin–orbit coupling brings. The real moments on plutonium, and their order, may be quite different, or they may vanish.", "The magnetic order is undecided, since the lowest states are too close to rank with confidence."]}, "run_times": {"this_property": ["HSE06 single point with band energies, 2 runs (9 atoms, 4×4×4 k-mesh, bands at 1 k-point, spin-polarised): 79 s to 1.7 min each on 16 vCPUs (Intel Xeon).", "PBEsol+U single point, 2 runs (9 atoms, 3×3×3 k-mesh, spin-polarised): 8 to 10 s each on 4 vCPUs (Intel Xeon).", "PBEsol+U search for the lowest filling of the orbitals (9 atoms, 3×3×3 k-mesh, spin-polarised, light settings): 53 s on 4 vCPUs (Intel Xeon).", "Together these used 54 vCPU-minutes."]}}